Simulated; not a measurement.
{"formula": "MnFe3(PO4)4", "space_group": "Pc", "property": "Bader charges", "method": {"name": "r²SCAN+U (U = 1.7 eV on Mn and 2.5 eV on Fe), with Bader's analysis of the density", "program": "our DFT code", "known_error": "In our tests on over 100 crystals, our DFT code's and VASP's mean charges of an element differed by 0.01 e in the median, and by about 0.3 e at most, in perchlorates, where our DFT code's match a calculation with all the electrons."}, "notes": ["Sites are numbered by element in the order of the structure's list, and are given only where an element's atoms differ by 0.05 e or more.", "A Bader charge is not an oxidation state: in a salt it's usually smaller, and in an alloy it also counts how the atoms share the space.", "Our own script averages the atoms' charges, and gives any maximum of the density on a bond between two like atoms of a non-metal or metalloid to those atoms.", "The remaining notes are on the crystal's structure and ground state.", "In our tests on oxides, the gap in r²SCAN with a U missed measured ones by 0.5 eV on average, and was about as often too wide as too narrow.", "r²SCAN+U can choose the wrong magnetic order, or give one to a crystal that really has none."], "values": {"mean_charges_e": {"Mn": 1.94, "Fe": 2.03, "P": 3.88, "O": -1.47}, "charges_of_unlike_sites_e": {"O1": -1.48, "O2": -1.43, "O3": -1.47, "O4": -1.47, "O5": -1.48, "O6": -1.49, "O7": -1.48, "O8": -1.47, "O9": -1.48, "O10": -1.48, "O11": -1.48, "O12": -1.47, "O13": -1.48, "O14": -1.44, "O15": -1.46, "O16": -1.47}, "mean_basin_volumes_Å3": {"Mn": 8.4, "Fe": 7.9, "P": 2.7, "O": 14.5}}, "structure": {"cell": {"a": 7.572, "b": 9.8, "c": 7.562, "beta": 101.16}, "sites": [["Mn", "2a", 0.0093, 0.0339, 0.009], ["Fe", "2a", 0.2013, 0.4759, 0.6955], ["Fe", "2a", 0.5038, 0.025, 0.492], ["Fe", "2a", 0.7018, 0.4752, 0.1974], ["P", "2a", 0.2745, 0.1525, 0.7664], ["P", "2a", 0.4248, 0.3447, 0.4199], ["P", "2a", 0.7751, 0.1556, 0.2721], ["P", "2a", 0.9261, 0.343, 0.921], ["O", "2a", 0.0813, 0.3671, 0.0766], ["O", "2a", 0.1159, 0.1265, 0.612], ["O", "2a", 0.249, 0.0811, 0.9437], ["O", "2a", 0.25, 0.4214, 0.4477], ["O", "2a", 0.3012, 0.3046, 0.7916], ["O", "2a", 0.3912, 0.1937, 0.39], ["O", "2a", 0.4499, 0.0795, 0.7377], ["O", "2a", 0.4537, 0.4193, 0.2441], ["O", "2a", 0.5805, 0.3696, 0.5749], ["O", "2a", 0.621, 0.1318, 0.1141], ["O", "2a", 0.7424, 0.0838, 0.4464], ["O", "2a", 0.7503, 0.4165, 0.9491], ["O", "2a", 0.8053, 0.3081, 0.3015], ["O", "2a", 0.8969, 0.19, 0.8908], ["O", "2a", 0.9512, 0.0832, 0.2437], ["O", "2a", 0.9539, 0.4168, 0.7449]], "relaxed_in": "r²SCAN+U (U = 1.7 eV on Mn and 2.5 eV on Fe)", "starting_structure": "a calculated one from the Materials Project"}, "ground_state": {"method": "r²SCAN+U", "program": "our DFT code", "energy_above_hull_meV_per_atom": 7, "magnetic_order": "antiferromagnetic"}, "run_times": {"this_property": ["Our DFT code, r²SCAN+U single point with Bader charges (48 atoms, 72 k-points, spin-polarised): 6.2 min on 16 vCPUs (Intel Xeon)."]}}